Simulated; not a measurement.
{"material": "amorphous SiO₂/largely crystalline HfO₂ with an oxide layer of 75% Sn and 25% Ti", "family": "dipole layers between amorphous silica and largely crystalline hafnia", "design": {"dopant": "Ti", "codopant": "Sn", "share": 75}, "added_cations_1e14_per_cm2": {"Sn": 5.44, "Ti": 1.81}, "method": "Learned potentials made this structure. NEP89 quenched the two films, and PET-MAD relaxed them, and then, with every mass set to 25 u, melted the middle of the stack at 5000 K, held it at 3200 K for 4.5 ps, cooled it to 1400 K in 9 ps and then to 100 K, and relaxed it. r²SCAN at 500 eV (PAW, Γ point, dipole correction) then relaxed it for up to 12 steps, towards 0.12 eV/Å. Atoms tagged 0 stayed where the potentials put them, and those tagged 2 moved as one body. The undoped stacks' and crystalline oxides' values were calculated beforehand in the DFT code, with the same PAW files. A threshold shift is the vacuum step of a blank, which is the same stack with a layer of HfO₂, less this stack's.", "check_against_measurements": "This method missed its check: for six elements, differences between mean shifts were 0.32 V off, where 0.25 was allowed and predicting no change gives 0.44. That supports a large change's direction, and not its size. The other quantities are unchecked. No measured shift was compared for Sn. Measured with Ti alone, in other stacks: about +0.25 V for 1 nm of its oxide (Maeng et al., Applied Physics Letters 96, 082905, 2010).", "limits": "There is no silicon channel, gate metal or fixed charge, and the layer was put at the interface by hand. The potentials have no explicit long-range electrostatics. PET-MAD's energies favour large dipoles more than r²SCAN's do, so it probably exaggerates differences between layers. The slab's free faces can set its gap. The melt's height is fixed by an assumed volume for each oxide, which the added thickness mostly repeats.", "note": "This is one small glass. Its step scatters from glass to glass by 0.6 to 1.2 V, depending on the layer, so only the mean of many is a prediction. A state's shares are as the DFT code divides it among the atoms, and another division would give other shares.", "zero_of_the_shifts": "The blank only adds HfO₂ to HfO₂, which should shift nothing, yet its vacuum step lies 0.26 ± 0.05 V from that of the stack with no layer, for an unknown cause. So the zero of these shifts is unsure by about that much, and those from the blank were mostly more negative than the measured ones. This layer's mean shift is negative from the blank and positive from the stack with no layer, so the calculation doesn't show which way it moves a threshold.", "threshold_shift_of_all_cells_V": {"mean": -0.177, "standard_error": 0.064, "cells": 120, "mean_from_the_stack_with_no_layer": 0.059}, "left_out_of_the_mean_because": "the gap was under 0.2 eV", "r2SCAN": {"vacuum_step_hafnia_less_silica_eV": -0.75, "slab_gap_eV": 0.02, "highest_filled_state_shares": {"O": 0.96, "Si": 0.0, "Hf": 0.04, "Sn": 0.0, "Ti": 0.0}, "lowest_empty_state_shares": {"O": 0.59, "Si": 0.01, "Hf": 0.01, "Sn": 0.38, "Ti": 0.01}, "threshold_shift_V": -0.395, "largest_force_left_eV_per_angstrom": 0.221, "dopants": {"Sn": {"effective_coordination_number": 4.82, "oxygen_bond_angstrom": 2.041, "share_of_its_oxygens_on_Si": 0.22, "share_of_its_oxygens_on_Hf": 0.7}, "Ti": {"effective_coordination_number": 3.94, "oxygen_bond_angstrom": 1.849, "share_of_its_oxygens_on_Si": 0.33, "share_of_its_oxygens_on_Hf": 0.56}}, "Si_O_Si_bridges": 42, "oxygens_on_one_Si": 12, "O_O_bonds": 0}, "structure_from_the_learned_potentials": {"cell_angstrom": [10.5, 10.5, 29.0], "elements": "O O O O O O O O O Si O O Si Si O Si Si Si O O O O O O O Si O O O O O Si O O O O O O O O O O Si Si Si O Si O O O Si O O O Si Si O O Si Si Si O Si O Si Si O O Si O Si Si O Hf O O Hf Hf Hf O O Hf Hf O O O O Hf O O O O Hf Hf Hf Hf Hf O O O O Hf Hf O O O Hf O Hf O O O Hf Hf O O Hf O O Hf O Hf O O O Hf Hf O O O O O O Hf O O O O O O O O O O O Sn O Sn O O O Sn O Ti O O O O Sn O O O O Sn O Sn Ti O", "tags": "011011101101010001010010001001110010000111001101111111010001000001001111211122121221111211221111112221122222122211212222221212211111221222121111111111111111111111111111", "positions_angstrom": [[2.528, 2.356, 7.668], [2.555, 8.236, 10.761], [8.692, 0.218, 10.256], [9.384, 2.866, 5.395], [3.175, 5.785, 10.468], [0.834, 6.278, 10.273], [9.213, 2.085, 14.904], [5.701, 1.542, 8.053], [4.097, 2.349, 10.106], [2.205, 6.984, 9.842], [9.777, 0.232, 5.664], [9.416, 6.4, 12.11], [1.121, 2.605, 8.442], [9.752, 1.937, 13.39], [4.651, 5.591, 5.125], [5.046, 5.304, 8.279], [5.757, 1.38, 6.44], [8.798, 9.271, 9.555], [10.267, 6.33, 7.48], [8.536, 1.915, 12.3], [6.161, 8.542, 7.782], [0.676, 4.146, 8.285], [4.024, 9.884, 12.465], [8.3, 8.687, 6.113], [2.06, 7.514, 8.266], [2.782, 2.344, 6.049], [2.791, 1.893, 12.317], [6.246, 7.569, 5.34], [6.214, 5.723, 7.248], [9.825, 8.225, 10.22], [2.817, 0.151, 10.275], [9.803, 6.64, 10.552], [2.756, 3.814, 5.361], [6.211, 10.37, 5.966], [6.679, 1.954, 10.438], [10.495, 1.789, 7.6], [9.468, 9.701, 8.119], [2.093, 6.323, 5.956], [4.251, 1.66, 5.827], [7.441, 8.361, 9.81], [1.402, 2.289, 9.995], [4.944, 9.075, 10.111], [6.706, 8.83, 6.286], [8.045, 3.649, 5.981], [3.614, 9.433, 10.977], [3.804, 4.278, 12.661], [3.29, 5.213, 5.944], [4.612, 5.221, 15.026], [0.301, 3.115, 13.059], [5.184, 6.64, 9.249], [2.753, 1.695, 10.719], [5.64, 4.02, 9.051], [6.903, 10.297, 12.011], [6.384, 10.426, 14.407], [1.117, 7.121, 6.994], [7.692, 1.003, 11.268], [1.428, 1.684, 5.4], [7.371, 4.934, 5.153], [9.78, 4.975, 8.247], [3.172, 5.665, 12.107], [6.162, 5.963, 5.642], [6.855, 2.518, 6.005], [9.676, 9.382, 6.548], [8.59, 4.231, 7.421], [10.389, 1.69, 5.968], [5.914, 8.1, 9.289], [3.717, 4.89, 7.474], [0.492, 8.458, 6.303], [7.187, 9.462, 13.389], [9.058, 5.53, 9.608], [5.53, 2.447, 9.406], [10.352, 9.656, 13.856], [3.42, 9.052, 23.875], [1.831, 6.902, 19.689], [8.615, 2.673, 19.126], [5.535, 2.495, 13.625], [1.671, 2.651, 23.445], [1.671, 7.9, 23.442], [8.889, 2.378, 16.833], [6.922, 6.611, 23.811], [4.804, 3.089, 19.51], [3.42, 5.236, 22.344], [5.171, 7.899, 23.443], [3.586, 7.73, 19.694], [6.873, 0.317, 20.177], [10.304, 5.424, 20.11], [4.825, 5.581, 18.043], [10.424, 10.487, 22.344], [3.299, 5.291, 20.243], [7.594, 5.724, 17.699], [10.418, 3.802, 23.868], [5.17, 9.367, 22.055], [3.379, 4.13, 18.561], [5.133, 1.231, 19.746], [5.256, 6.638, 19.736], [7.797, 6.191, 13.486], [5.955, 4.668, 16.604], [2.728, 2.011, 14.78], [10.422, 6.612, 23.811], [3.422, 1.362, 23.817], [1.671, 4.116, 22.053], [4.23, 0.997, 13.637], [0.187, 9.358, 17.361], [8.673, 9.37, 22.051], [1.673, 1.389, 21.863], [8.674, 6.641, 21.857], [8.671, 2.649, 23.438], [10.422, 9.054, 23.869], [8.691, 0.647, 19.367], [6.918, 3.8, 23.864], [5.168, 1.388, 21.857], [6.922, 1.36, 23.808], [8.662, 4.667, 19.259], [1.693, 0.54, 19.343], [5.171, 6.638, 21.859], [6.946, 5.265, 20.231], [5.169, 2.65, 23.438], [8.67, 4.119, 22.05], [8.676, 1.391, 21.855], [10.42, 5.235, 22.343], [1.673, 6.638, 21.859], [6.921, 10.484, 22.342], [10.445, 0.286, 20.286], [3.421, 3.803, 23.87], [4.214, 3.323, 16.845], [6.92, 5.236, 22.342], [3.421, 10.485, 22.348], [8.964, 9.251, 18.521], [7.697, 0.703, 17.323], [7.002, 4.972, 14.826], [4.916, 0.654, 17.834], [2.082, 10.454, 17.425], [1.674, 9.364, 22.051], [8.672, 7.902, 23.439], [1.197, 8.733, 19.042], [3.421, 6.611, 23.814], [10.421, 1.361, 23.814], [5.168, 4.117, 22.048], [1.372, 4.226, 15.26], [6.921, 9.052, 23.868], [9.938, 7.32, 17.23], [2.312, 2.312, 18.472], [10.198, 0.896, 17.804], [7.079, 3.144, 16.846], [1.639, 5.319, 12.671], [7.905, 7.707, 17.818], [6.58, 5.117, 12.352], [0.411, 5.637, 16.492], [3.449, 0.216, 20.218], [4.262, 0.184, 15.504], [9.572, 6.047, 14.702], [3.272, 1.482, 16.721], [1.839, 5.649, 18.018], [1.925, 3.474, 13.784], [0.189, 9.564, 15.412], [8.764, 9.391, 13.701], [6.788, 8.459, 16.371], [0.675, 8.55, 13.006], [0.561, 6.701, 13.579], [3.68, 6.947, 12.911], [6.512, 7.98, 19.2], [1.65, 6.854, 15.285], [9.777, 4.212, 17.361], [6.139, 10.326, 16.42], [6.793, 7.89, 13.343], [3.827, 7.224, 14.97], [5.512, 4.293, 13.566], [0.146, 0.592, 13.206]]}, "structure_after_r2SCAN": {"cell_angstrom": [10.5, 10.5, 29.0], "elements": "O O O O O O O O O Si O O Si Si O Si Si Si O O O O O O O Si O O O O O Si O O O O O O O O O O Si Si Si O Si O O O Si O O O Si Si O O Si Si Si O Si O Si Si O O Si O Si Si O Hf O O Hf Hf Hf O O Hf Hf O O O O Hf O O O O Hf Hf Hf Hf Hf O O O O Hf Hf O O O Hf O Hf O O O Hf Hf O O Hf O O Hf O Hf O O O Hf Hf O O O O O O Hf O O O O O O O O O O O Sn O Sn O O O Sn O Ti O O O O Sn O O O O Sn O Sn Ti O", "tags": "011011101101010001010010001001110010000111001101111111010001000001001111211122121221111211221111112221122222122211212222221212211111221222121111111111111111111111111111", "positions_angstrom": [[2.528, 2.356, 7.668], [2.586, 8.189, 10.744], [8.575, 0.167, 10.239], [9.384, 2.866, 5.395], [3.128, 5.706, 10.348], [0.84, 6.282, 10.38], [9.104, 1.69, 14.953], [5.701, 1.542, 8.053], [4.004, 2.343, 10.008], [2.184, 6.963, 9.823], [9.777, 0.232, 5.664], [9.461, 6.234, 12.134], [1.121, 2.605, 8.442], [9.52, 1.553, 13.417], [4.651, 5.591, 5.125], [5.046, 5.304, 8.279], [5.757, 1.38, 6.44], [8.781, 9.227, 9.54], [10.267, 6.33, 7.48], [8.288, 1.702, 12.386], [6.161, 8.542, 7.782], [0.676, 4.146, 8.285], [3.993, 9.812, 12.412], [8.3, 8.687, 6.113], [2.06, 7.514, 8.266], [2.782, 2.344, 6.049], [2.798, 1.942, 12.298], [6.246, 7.569, 5.34], [6.214, 5.723, 7.248], [9.796, 8.199, 10.267], [2.74, 0.14, 10.293], [9.789, 6.609, 10.584], [2.756, 3.814, 5.361], [6.211, 10.37, 5.966], [6.507, 1.83, 10.504], [10.495, 1.789, 7.6], [9.468, 9.701, 8.119], [2.093, 6.323, 5.956], [4.251, 1.66, 5.827], [7.436, 8.291, 9.796], [1.339, 2.28, 10.007], [4.926, 9.114, 10.031], [6.706, 8.83, 6.286], [8.045, 3.649, 5.981], [3.598, 9.417, 10.903], [4.369, 4.345, 12.184], [3.29, 5.213, 5.944], [4.346, 4.741, 14.88], [0.117, 2.692, 13.061], [5.172, 6.635, 9.263], [2.706, 1.698, 10.686], [5.634, 4.012, 9.064], [6.796, 10.056, 11.976], [6.484, 10.114, 14.434], [1.117, 7.121, 6.994], [7.518, 0.832, 11.272], [1.428, 1.684, 5.4], [7.371, 4.934, 5.153], [9.78, 4.975, 8.247], [3.24, 5.424, 11.948], [6.162, 5.963, 5.642], [6.855, 2.518, 6.005], [9.676, 9.382, 6.548], [8.59, 4.231, 7.421], [10.389, 1.69, 5.968], [5.906, 8.089, 9.274], [3.717, 4.89, 7.474], [0.492, 8.458, 6.303], [6.994, 9.104, 13.284], [9.071, 5.523, 9.608], [5.48, 2.436, 9.394], [10.106, 9.161, 13.764], [3.094, 8.577, 23.829], [1.514, 6.451, 19.654], [8.285, 2.222, 19.073], [5.486, 2.302, 13.649], [1.345, 2.176, 23.399], [1.346, 7.425, 23.396], [8.664, 1.944, 16.851], [6.597, 6.136, 23.765], [4.518, 2.604, 19.432], [3.094, 4.761, 22.298], [4.846, 7.424, 23.397], [3.275, 7.242, 19.62], [6.554, -0.168, 20.137], [9.999, 4.985, 20.075], [4.541, 5.104, 17.964], [10.099, 10.012, 22.298], [2.979, 4.809, 20.174], [7.311, 5.26, 17.693], [10.093, 3.327, 23.822], [4.844, 8.892, 22.009], [3.103, 3.64, 18.499], [4.814, 0.735, 19.713], [4.949, 6.149, 19.697], [7.804, 6.147, 13.564], [5.716, 4.238, 16.535], [2.481, 1.586, 14.737], [10.096, 6.137, 23.765], [3.097, 0.887, 23.771], [1.346, 3.641, 22.007], [4.13, 0.856, 13.614], [-0.123, 8.922, 17.293], [8.348, 8.896, 22.005], [1.348, 0.914, 21.817], [8.349, 6.166, 21.811], [8.345, 2.174, 23.392], [10.096, 8.579, 23.823], [8.375, 0.188, 19.366], [6.593, 3.325, 23.818], [4.842, 0.912, 21.811], [6.597, 0.886, 23.762], [8.352, 4.213, 19.263], [1.368, 0.034, 19.284], [4.845, 6.164, 21.813], [6.613, 4.78, 20.19], [4.844, 2.175, 23.392], [8.345, 3.644, 22.004], [8.351, 0.916, 21.809], [10.095, 4.76, 22.297], [1.348, 6.163, 21.813], [6.596, 10.009, 22.296], [10.13, -0.207, 20.25], [3.096, 3.328, 23.824], [3.973, 2.854, 16.752], [6.594, 4.761, 22.296], [3.096, 10.01, 22.302], [8.642, 8.799, 18.442], [7.42, 0.318, 17.342], [6.742, 5.081, 14.882], [4.641, 0.146, 17.783], [1.802, 9.972, 17.3], [1.348, 8.889, 22.005], [8.347, 7.427, 23.393], [0.907, 8.302, 18.979], [3.095, 6.136, 23.768], [10.096, 0.886, 23.768], [4.843, 3.642, 22.002], [1.136, 3.888, 15.284], [6.596, 8.577, 23.822], [9.643, 6.879, 17.172], [2.043, 1.826, 18.382], [9.939, 0.427, 17.81], [6.874, 2.736, 16.569], [1.825, 4.808, 12.669], [7.582, 7.246, 17.8], [7.07, 4.756, 12.431], [0.124, 5.212, 16.495], [3.122, -0.258, 20.163], [4.16, -0.146, 15.375], [9.623, 5.718, 14.649], [3.028, 0.986, 16.686], [1.549, 5.221, 17.966], [1.671, 3.057, 13.835], [-0.27, 9.119, 15.352], [8.58, 8.608, 13.433], [6.444, 8.007, 16.334], [0.69, 8.189, 13.06], [0.645, 6.283, 13.47], [3.416, 6.752, 12.872], [6.202, 7.5, 19.178], [1.68, 6.498, 15.242], [9.503, 3.78, 17.36], [5.947, 9.935, 16.371], [6.392, 7.592, 13.231], [3.674, 6.639, 14.854], [5.69, 4.075, 13.408], [-0.235, 0.135, 13.144]]}, "run_times": ["melt and quench of 2 cells with the learned potential PET-MAD, 64 runs (168 atoms): 2,033 to 5,583 s each on 4 vCPUs (AMD EPYC, Intel Xeon).", "r²SCAN relaxation, 127 runs (168 atoms): 109 to 1,089 s each on 16 vCPUs (AMD EPYC, Intel Xeon).", "HSE06 single point, 3 runs (168 atoms): 490 to 1,494 s each on 16 vCPUs (AMD EPYC, Intel Xeon)."]}